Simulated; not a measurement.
{"formula": "LaScCu2As4", "space_group": "P4mm", "property": "electric field gradients and quadrupole couplings", "method": {"name": "r²SCAN", "program": "dft", "known_error": "In our tests on 74 crystals, 83 quadrupole couplings of various elements lay typically 10% from the measured ones, and within 25% four times in five, though small ones can be far off."}, "notes": ["The gradients are for atoms at rest. Vzz is the tensor's principal value of largest size. A coupling is the size of eQVzz/h, for the isotope's tabulated quadrupole moment Q (Stone, IAEA, INDC(NDS)-0833, 2021). A site's number counts its element's sites in the structure's order."], "caution": "Some of these results are doubtful; see the notes after them.", "structure": {"cell": {"a": 3.887, "c": 9.988}, "sites": [["La", "1a", 0, 0, 0], ["Sc", "1b", 0.5, 0.5, 0.4712], ["Cu", "2c", 0.5, 0, 0.7181], ["As", "1a", 0, 0, 0.5639], ["As", "1b", 0.5, 0.5, 0.8718], ["As", "2c", 0.5, 0, 0.2534]], "relaxed_in": "r²SCAN", "starting_structure": "a calculated one from the Open Quantum Materials Database"}, "values": {"sites": {"La": {"Vzz_1e21_V_per_m2": -0.01}, "Sc": {"Vzz_1e21_V_per_m2": -0.04}, "Cu": {"Vzz_1e21_V_per_m2": -1.02, "asymmetry": 0.84, "Vzz_axis": "at right angles to c", "isotope": "63Cu", "quadrupole_coupling_size_MHz": 5.44, "highest_NQR_line_MHz": 3.02}, "As1": {"Vzz_1e21_V_per_m2": null}, "As2": {"Vzz_1e21_V_per_m2": 3.89, "asymmetry": 0.0, "isotope": "75As", "quadrupole_coupling_size_MHz": 29.3, "highest_NQR_line_MHz": 14.6}, "As3": {"Vzz_1e21_V_per_m2": -28.6, "asymmetry": 0.02, "isotope": "75As", "quadrupole_coupling_size_MHz": 215, "highest_NQR_line_MHz": 108}}}, "ground_state": {"method": "r²SCAN", "program": "dft", "energy_above_hull_meV_per_atom": 35, "magnetic_order": "none"}, "notes_on_the_results": {"notes": ["In 10²¹ V/m², Vzz comes out as +0.04 (asymmetry 0.00) at As1. That isn't given as a value, since it changes much with the k-points.", "By Löwdin's projections, Cu's d orbitals hold 9.74 electrons, and dxy + dx²−y² − (dxz + dyz)/2 − dz² is −0.02, with z along the axis of Vzz. These counts move charge from anions to cations, so they compare only between sites with like neighbours, and to about 0.03 electron. A positive imbalance makes Vzz more positive, but uneven p orbitals, which aren't counted, often outweigh it.", "At La, Sc, As2 and As3, a coarser mesh of k-points may change the gradient by up to a quarter, or by 0.04 × 10²¹ V/m² where it is small.", "At La the asymmetry comes out as 0.00, and 139La's coupling and highest NQR line as 0.036 and 0.008 MHz. Only Vzz is given as a value, and it shows only that the gradient is near zero, since in a metal so small a one may be mostly the k-mesh's noise.", "At Sc the asymmetry comes out as 0.00, and 45Sc's coupling and highest NQR line as 0.212 and 0.046 MHz. Only Vzz is given as a value, and it shows only that the gradient is near zero, since in a metal so small a one may be mostly the k-mesh's noise.", "Where the asymmetry is near 1, Vzz's sign and axis say little."]}, "run_times": {"this_property": ["r²SCAN single point with electric field gradients (8 atoms, 2,700 k-points): 24 s on 16 vCPUs (AMD EPYC).", "r²SCAN single point with electric field gradients (8 atoms, 1,280 k-points): 54 s on 4 vCPUs (AMD EPYC).", "r²SCAN single point (8 atoms, 588 k-points): 31 s on 4 vCPUs (AMD EPYC).", "Together these used 12 vCPU-minutes."]}}